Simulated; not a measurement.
{"formula": "La2Fe14C", "space_group": "P4_2/mnm", "property": "magnetic ground state among collinear orders", "method": {"name": "r²SCAN", "program": "dft", "known_error": "On metals of V to Ni other than oxides and halides in our tests, it told rightly whether a magnet has a net moment or is an antiferromagnet in 82 of 96, made strong magnets' net moments 14% too large on average, and gave moments to 13 of 22 that have no magnetic order. Its competing phases and elements may have used any of our builds. Put on one zero, their energies agreed within 0.13 meV per atom in nine of ten, but about one magnetic run in fifty ended in another state."}, "notes": ["The moments are spins alone, and a site's is that within a sphere whose radius is about 0.4 of its atom's shortest bond.", "A label such as La1 counts that element's sites, in the structure's order.", "Moments that are too large can reverse the polarisation's sign, as they do in iron.", "r²SCAN puts the magnetic metals Cr, Fe and Co too low in energy beside many of their compounds, so one that has been made can seem unstable, most of all where that element is among its competing phases.", "In our tests r²SCAN made most magnetic metals' net moments too large, a few by over half. A weak moment can be several times too large, and even a large one may not be real."], "caution": "Some of these results are doubtful; see the notes after them.", "values": {"magnetic_order": "ferromagnetic", "kind_of_order_is_decided_in_this_method": true, "net_moment_μB_per_formula_unit": 34.16, "magnetisation_T": 1.68, "site_moments_μB": {"La1": -0.33, "La2": -0.37, "Fe1": 2.72, "Fe2": 2.34, "Fe3": 3.01, "Fe4": 2.7, "Fe5": 2.71, "Fe6": 2.58, "C": -0.19}, "spin_polarisation_at_fermi_level_percent": -35, "list_of_orders": [{"order": "parallel spins", "energy_meV_per_magnetic_atom": 0}, {"order": "spins opposed in none of the Fe4–Fe5 pairs at 2.42 Å, none of the Fe2–Fe6 pairs at 2.49 Å, 1/4 of the Fe1–Fe5 pairs at 2.51 Å and none of the Fe3–Fe5 pairs at 2.65 Å", "energy_meV_per_magnetic_atom": 16.7}, {"order": "spins opposed in none of the Fe4–Fe5 pairs at 2.42 Å, none of the Fe2–Fe6 pairs at 2.49 Å, half of the Fe1–Fe5 pairs at 2.51 Å and none of the Fe3–Fe5 pairs at 2.65 Å", "energy_meV_per_magnetic_atom": 32}, {"order": "spins opposed in all of the Fe4–Fe5 pairs at 2.42 Å, none of the Fe2–Fe6 pairs at 2.49 Å, none of the Fe1–Fe5 pairs at 2.51 Å and none of the Fe3–Fe5 pairs at 2.65 Å", "energy_meV_per_magnetic_atom": 142}]}, "measured": ["Measured on La2Fe14C (phase not stated): saturation moment per atom 1.62 μB (4.2 K, applied field up to 7 T)."], "structure": {"cell": {"a": 8.817, "c": 12.186}, "sites": [["La", "4f", 0.1411, 0.1411, 0], ["La", "4g", 0.2609, 0.7391, 0], ["Fe", "4c", 0, 0.5, 0], ["Fe", "4e", 0, 0, 0.3913], ["Fe", "8j", 0.1838, 0.1838, 0.2548], ["Fe", "8j", 0.4014, 0.4014, 0.2889], ["Fe", "16k", 0.0347, 0.6385, 0.1783], ["Fe", "16k", 0.0663, 0.7267, 0.3753], ["C", "4f", 0.3766, 0.3766, 0]], "relaxed_in": "r²SCAN", "starting_structure": "a calculated one from the Materials Project"}, "ground_state": {"method": "r²SCAN", "program": "dft", "energy_above_hull_meV_per_atom": 74}, "notes_on_the_results": {"notes": ["By their coarse meshes of k-points, the list's energies can be several meV off.", "The polarisation is averaged over about 0.1 eV, and is negative since it favours the minority spin.", "The opposed moments on La are too small to count in the order's name, and over 0.5 μB they would make it ferrimagnetic.", "This is the lowest state found from 27 collinear starts. The list's distances and energies, per Fe, are from rougher runs with fewer k-points, on the structure relaxed from parallel spins. With the two compared states relaxed and with the full k-points, the best other state lies 14.3 meV per Fe higher. The list leaves out further states, from +53 up."]}}